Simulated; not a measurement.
{"series": "XPS lines: interstitial H in a stack of amorphous HfO₂ on amorphous In₂O₃, by its depth at interface 2, amorphous In₂O₃ over amorphous HfO₂", "what_changes": "its depth. The atom with the hole differs too, as each member says", "about": "These values are gathered from the members' own records, and the series may have further members that aren't given here. A pair of members is compared in the methods that have both. The methods disagree on it if two put it in opposite orders, each by more than any stated margin, and it's otherwise too close to tell if one is within that margin. Signs are counted likewise. A percentage is null where the mean size is within the margin. Agreement between methods doesn't show that they're right.", "quantities": [{"quantity": "the change that the defect makes in an atom's O 1s binding energy, in eV, with the defect in charge +1", "methods_and_checks": ["XPS binding energies by ΔSCF in VASP 6.6.1, with plane waves to 420 eV and PAW potentials, in the screened hybrid HSE06, the meta-GGA r²SCAN and the GGA PBEsol, each self-consistent. A binding energy is the total energy with one core electron taken from one atom, less the ground state's, with the atoms held. The valence electrons relax about the hole. The hole is spherical and has no spin, and the other core electrons are frozen, so there are no multiplets, spin–orbit splittings, satellites or widths. The structures were relaxed beforehand in our DFT code's HSE06. The runs have the one k-point (¼, ¼, ¼). The electron leaves the cell, and the hole's periodic images are removed by this study's own solution of Komsa and Pasquarello's model, with the layers' calculated optical permittivities. That leaves a lone hole at its nearest interface, with the thick layer on each side going on for ever, and with any layer of under 8.5 Å between them as it is. No layer has free carriers. The defect has the lowest form that a search found near its site, from starts that were built by rule or proposed by learned potentials. It's named as it was built, and its bonds show what it became. Only a few of the added and near atoms have a hole. Most near ones were picked for a bond to an added atom or for the largest change of their potential in our DFT code, so they aren't typical. Each charge has the spin that a search for lower electronic states found in our DFT code, and keeps it with the hole. Of the charges that stayed at the defect, those given are up to three that HSE06 has lowest as the Fermi level crosses the upper half of the gap of amorphous In₂O₃, with the one at its top, and the neutral one of a bare O vacancy. None under −4 was tried, and those over +4 only for some impurities and added protons. The defect's own images are removed by that model too, with static permittivities, and its cell is lined up with the clean stack at the far atoms. Each binding energy is calculated as a difference from the same line in a gas, and put on an absolute scale by the measured O 1s at 539.9 eV in H₂O (as given in Huang, J. Chem. Theory Comput., 20, 7990, 2024). A shift uses no measured value. The valence edge of amorphous In₂O₃ is its bulk's, at the layer's middle in the clean stack, in each functional's own bands, and a crystal's includes spin–orbit coupling. Its distance from this cell's last filled level is our DFT code's, with r²SCAN's for PBEsol. A measurement from the Fermi level is higher by that level's height over the edge. Against measurements, this study's HSE06 values (r²SCAN's at metals) were off on average by 0.32 eV (28.4%) in 55 shifts of atoms at interfaces or defects (with the right sign in 50 of the 51 of 0.3 eV or more), 0.33 eV (12.1%) in 16 shifts between layers (with the right sign in 16 of the 16 of 0.3 eV or more) and 0.42 eV (42% of a typical shift of 1 eV) in 38 lines counted from another element's or from a metal's Fermi level. Our marks are 25% with nine right signs in ten for each of the first two groups, and 0.5 eV for the third. By those, the first misses. Without GeO₂'s values, whose miss led us to change Ge's PAW file, the first group was 0.29 eV (26.6%) off, and the first misses. 49 more measured values have no calculated one. A measured peak's assignment to a bonding is itself often inferred, and some were measured on another shell, as Ga's and Ge's 3d. Of the shifts in the first two groups, O's 12 were 0.50 eV (32.1%) off. As a test of the frozen core, HSE06's shifts between gas molecules were set against all-electron ΔSCF in PySCF: O 1s was, on average over 15 shifts, 0.02 eV (1%) off. Each value is one atom's, in one small model, and atoms of one bonding differ by a few tenths of an eV in a glass. The core is frozen but for the hole."], "members": [{"member": "interstitial H, 1.0 Å into the amorphous In₂O₃ from interface 2: O72, 3.1 Å from the defect's centre, with bonds to two Hf and one In", "HSE06": 0.42, "r²SCAN": 0.39, "PBEsol": 0.36}, {"member": "interstitial H, 1.0 Å into the amorphous In₂O₃ from interface 2: O77, bonded to the added H, with bonds to two In, one H and one Hf", "HSE06": 1.8, "r²SCAN": 1.79, "PBEsol": 1.58}, {"member": "interstitial H, 2.1 Å into the amorphous In₂O₃ from interface 2: O216, bonded to the added H, with bonds to two In and one H", "HSE06": 1.85, "r²SCAN": 1.83, "PBEsol": 1.62}], "agreement": {"margin": 0.1, "all methods": {"on_each_member's_sign": {"agree": 3, "disagree": 0}, "on_each_pair's_order": {"agree": 2, "disagree": 0, "too_close_to_tell": 1}}, "r²SCAN against HSE06": {"on_each_member's_sign": {"agree": 3, "disagree": 0}, "on_each_pair's_order": {"agree": 2, "disagree": 0, "too_close_to_tell": 1}, "mean_difference": -0.02, "mean_absolute_difference_as_percent_of_the_mean_size": 1.5, "mean_absolute_difference_in_changes_between_members_as_percent_of_their_mean_size": 1.4}, "PBEsol against HSE06": {"on_each_member's_sign": {"agree": 3, "disagree": 0}, "on_each_pair's_order": {"agree": 2, "disagree": 0, "too_close_to_tell": 1}, "mean_difference": -0.17, "mean_absolute_difference_as_percent_of_the_mean_size": 12.5, "mean_absolute_difference_in_changes_between_members_as_percent_of_their_mean_size": 11.9}}}]}